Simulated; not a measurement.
{"material": "amorphous SiO₂/largely crystalline HfO₂ with an oxide layer of 75% Nb and 25% La", "family": "dipole layers between amorphous silica and largely crystalline hafnia", "design": {"dopant": "Nb", "codopant": "La", "share": 25}, "added_cations_1e14_per_cm2": {"La": 1.81, "Nb": 5.44}, "method": "Learned potentials made this structure. NEP89 quenched the two films, and PET-MAD relaxed them, and then, with every mass set to 25 u, melted the middle of the stack at 5000 K, held it at 3200 K for 4.5 ps, cooled it to 1400 K in 9 ps and then to 100 K, and relaxed it. r²SCAN at 500 eV (PAW, Γ point, dipole correction) then relaxed it for up to 12 steps, towards 0.12 eV/Å. Atoms tagged 0 stayed where the potentials put them, and those tagged 2 moved as one body. The undoped stacks' and crystalline oxides' values were calculated beforehand in the DFT code, with the same PAW files. A threshold shift is the vacuum step of a blank, which is the same stack with a layer of HfO₂, less this stack's.", "check_against_measurements": "This method missed its check: for six elements, differences between mean shifts were 0.32 V off, where 0.25 was allowed and predicting no change gives 0.44. That supports a large change's direction, and not its size. The other quantities are unchecked. No measured shift was compared for Nb.", "limits": "There is no silicon channel, gate metal or fixed charge, and the layer was put at the interface by hand. The potentials have no explicit long-range electrostatics. PET-MAD's energies favour large dipoles more than r²SCAN's do, so it probably exaggerates differences between layers. The slab's free faces can set its gap. The melt's height is fixed by an assumed volume for each oxide, which the added thickness mostly repeats.", "note": "This is one small glass. Its step scatters from glass to glass by 0.6 to 1.2 V, depending on the layer, so only the mean of many is a prediction. A state's shares are as the DFT code divides it among the atoms, and another division would give other shares.", "zero_of_the_shifts": "The blank only adds HfO₂ to HfO₂, which should shift nothing, yet its vacuum step lies 0.26 ± 0.05 V from that of the stack with no layer, for an unknown cause. So the zero of these shifts is unsure by about that much, and those from the blank were mostly more negative than the measured ones. This layer's mean shift is negative from the blank and positive from the stack with no layer, so the calculation doesn't show which way it moves a threshold.", "threshold_shift_of_all_cells_V": {"mean": -0.256, "standard_error": 0.071, "cells": 127, "mean_from_the_stack_with_no_layer": 0.009}, "r2SCAN": {"vacuum_step_hafnia_less_silica_eV": -0.246, "slab_gap_eV": 3.015, "highest_filled_state_shares": {"O": 0.95, "Si": 0.0, "Hf": 0.04, "Nb": 0.0, "La": 0.0}, "lowest_empty_state_shares": {"O": 0.33, "Si": 0.02, "Hf": 0.0, "Nb": 0.64, "La": 0.01}, "threshold_shift_V": -1.313, "largest_force_left_eV_per_angstrom": 0.104, "dopants": {"La": {"effective_coordination_number": 3.95, "oxygen_bond_angstrom": 2.296, "share_of_its_oxygens_on_Si": 0.33, "share_of_its_oxygens_on_Hf": 0.11}, "Nb": {"effective_coordination_number": 4.22, "oxygen_bond_angstrom": 1.878, "share_of_its_oxygens_on_Si": 0.3, "share_of_its_oxygens_on_Hf": 0.39}}, "Si_O_Si_bridges": 42, "oxygens_on_one_Si": 12, "O_O_bonds": 0}, "structure_from_the_learned_potentials": {"cell_angstrom": [10.5, 10.5, 30.0], "elements": "O O Si O O O O Si Si O O Si O O O Si O O Si Si Si O O Si O O O Si O O Si Si O O O O O Si Si O O O Si Si O O Si O O Si O O O O O O O O O Si O Si Si O O O O Si Si O O Si O Hf O Hf O Hf Hf O O Hf Hf O O O O Hf O O O O O O O Hf O Hf O Hf O Hf O O Hf O O Hf O O O Hf O Hf O O O O O Hf O O O Hf O O O O Hf Hf O Hf Hf Hf O O O Hf O O O O O Hf O O O O O Nb Nb O O O O O La O O O Nb O O Nb O La Nb O O Nb", "tags": "01110100010100111001001000001100110001001010111011101010000110101111011111221112112122221122211211111212211122222222111112111212122112122221122211111111111111111111111111", "positions_angstrom": [[2.293, 9.936, 7.27], [7.812, 0.592, 10.219], [5.366, 7.377, 12.032], [2.834, 5.191, 10.973], [10.026, 10.475, 7.475], [6.667, 4.89, 10.586], [7.614, 9.796, 6.166], [3.198, 8.731, 6.676], [0.568, 2.601, 8.743], [9.099, 5.974, 11.996], [9.346, 1.275, 5.378], [2.497, 8.198, 12.875], [1.461, 1.271, 8.751], [9.196, 4.045, 5.51], [5.388, 3.079, 12.052], [6.663, 6.311, 9.774], [6.597, 8.18, 12.632], [6.15, 9.936, 8.322], [1.002, 10.329, 8.17], [6.121, 4.539, 12.095], [3.392, 6.002, 7.552], [3.493, 7.612, 7.828], [9.519, 8.85, 17.267], [0.441, 7.893, 5.875], [5.853, 1.203, 6.36], [0.282, 7.858, 7.517], [1.754, 5.787, 7.618], [6.083, 5.442, 6.817], [8.126, 7.0, 9.805], [5.273, 0.648, 10.736], [0.398, 6.431, 8.327], [9.341, 2.633, 6.299], [5.555, 7.27, 10.423], [3.621, 2.731, 10.18], [2.081, 8.043, 5.604], [0.166, 2.857, 7.201], [4.703, 9.292, 6.194], [2.957, 4.137, 9.752], [6.062, 10.117, 6.706], [10.09, 9.16, 5.294], [7.359, 4.392, 13.109], [6.029, 2.026, 8.821], [2.063, 5.133, 12.429], [9.2, 10.286, 6.07], [0.815, 9.437, 9.522], [1.428, 3.811, 9.324], [0.323, 9.506, 11.038], [9.614, 5.577, 7.732], [10.133, 0.428, 11.417], [4.466, 1.966, 11.303], [9.725, 2.394, 9.611], [6.267, 6.156, 8.26], [5.598, 10.434, 13.862], [4.55, 5.86, 6.351], [1.531, 9.174, 12.02], [10.116, 6.56, 5.364], [7.469, 5.895, 6.044], [5.995, 3.833, 6.821], [8.076, 2.392, 7.279], [6.33, 0.587, 9.503], [3.959, 8.153, 12.207], [9.087, 5.544, 6.155], [9.082, 1.478, 10.749], [3.85, 4.76, 8.522], [9.612, 8.467, 11.388], [1.871, 6.709, 12.958], [5.232, 5.819, 12.584], [9.387, 6.971, 10.789], [6.465, 2.39, 7.303], [8.759, 2.479, 11.977], [0.23, 6.584, 9.918], [4.956, 7.18, 17.186], [6.368, 4.6, 21.027], [8.055, 0.739, 20.558], [4.592, 0.497, 22.696], [8.084, 1.759, 24.275], [3.028, 2.95, 17.294], [1.186, 6.042, 20.509], [2.766, 3.297, 19.374], [6.33, 2.91, 24.704], [8.214, 2.008, 18.841], [6.37, 8.522, 19.426], [9.831, 4.344, 23.173], [1.117, 4.616, 19.113], [4.592, 5.747, 22.691], [9.838, 0.468, 24.649], [1.081, 0.502, 22.692], [4.586, 7.006, 24.272], [9.838, 4.591, 21.025], [6.393, 7.143, 20.914], [9.84, 8.159, 24.702], [8.088, 8.475, 22.889], [4.589, 8.474, 22.884], [9.884, 7.089, 20.785], [0.6, 4.41, 12.2], [4.585, 1.759, 24.275], [8.102, 0.684, 15.675], [4.658, 5.882, 20.548], [5.095, 6.022, 16.117], [6.395, 3.358, 19.268], [0.981, 9.874, 19.148], [1.082, 1.759, 24.274], [2.788, 9.86, 20.997], [1.081, 3.226, 22.883], [1.084, 7.01, 24.269], [3.022, 7.133, 20.345], [2.76, 10.431, 17.482], [9.888, 3.308, 19.383], [6.341, 0.468, 24.647], [4.584, 3.221, 22.88], [2.834, 5.717, 24.634], [9.837, 9.596, 23.176], [8.08, 5.752, 22.692], [2.833, 4.34, 23.17], [8.082, 3.225, 22.885], [1.076, 5.75, 22.689], [4.607, 9.518, 19.256], [2.877, 1.879, 20.856], [6.398, 9.853, 21.064], [9.937, 8.538, 19.322], [2.853, 4.659, 21.035], [2.835, 8.157, 24.7], [6.37, 2.732, 17.234], [4.536, 0.563, 20.626], [9.767, 1.86, 20.846], [6.335, 5.717, 24.648], [9.085, 6.037, 16.642], [6.335, 8.158, 24.706], [2.682, 8.696, 18.931], [6.34, 9.592, 23.178], [8.092, 0.501, 22.694], [1.093, 0.753, 20.602], [8.127, 5.97, 20.586], [6.333, 4.344, 23.175], [9.698, 4.006, 14.481], [9.832, 2.911, 24.702], [2.835, 0.468, 24.643], [8.086, 7.007, 24.276], [2.834, 2.908, 24.7], [1.073, 2.121, 19.127], [9.65, 9.812, 20.944], [1.087, 8.476, 22.878], [9.831, 5.718, 24.644], [2.838, 9.592, 23.175], [6.33, 1.877, 20.657], [2.873, 4.274, 13.474], [7.625, 10.13, 18.78], [4.598, 4.359, 19.149], [3.721, 1.572, 15.194], [7.268, 1.05, 17.223], [3.928, 1.208, 17.19], [8.135, 7.433, 18.962], [10.026, 3.317, 17.268], [4.493, 1.776, 18.957], [8.078, 4.552, 19.123], [1.528, 5.16, 16.001], [7.812, 9.765, 13.52], [3.52, 7.886, 17.26], [2.79, 9.156, 14.185], [5.267, 6.817, 18.767], [8.243, 7.731, 16.68], [8.28, 8.112, 14.906], [5.59, 0.258, 16.838], [10.311, 4.683, 16.162], [1.018, 7.38, 18.888], [3.709, 4.351, 15.531], [9.25, 4.197, 12.712], [3.465, 1.245, 12.375], [6.342, 8.163, 17.089], [3.866, 0.244, 13.916]]}, "structure_after_r2SCAN": {"cell_angstrom": [10.5, 10.5, 30.0], "elements": "O O Si O O O O Si Si O O Si O O O Si O O Si Si Si O O Si O O O Si O O Si Si O O O O O Si Si O O O Si Si O O Si O O Si O O O O O O O O O Si O Si Si O O O O Si Si O O Si O Hf O Hf O Hf Hf O O Hf Hf O O O O Hf O O O O O O O Hf O Hf O Hf O Hf O O Hf O O Hf O O O Hf O Hf O O O O O Hf O O O Hf O O O O Hf Hf O Hf Hf Hf O O O Hf O O O O O Hf O O O O O Nb Nb O O O O O La O O O Nb O O Nb O La Nb O O Nb", "tags": "01110100010100111001001000001100110001001010111011101010000110101111011111221112112122221122211211111212211122222222111112111212122112122221122211111111111111111111111111", "positions_angstrom": [[2.293, 9.936, 7.27], [7.826, 0.607, 10.194], [5.462, 7.354, 12.086], [2.87, 5.065, 11.087], [10.026, 10.475, 7.475], [6.685, 4.851, 10.565], [7.614, 9.796, 6.166], [3.198, 8.731, 6.676], [0.568, 2.601, 8.743], [9.214, 5.844, 12.03], [9.346, 1.275, 5.378], [2.561, 8.152, 12.864], [1.461, 1.271, 8.751], [9.196, 4.045, 5.51], [5.444, 3.054, 12.047], [6.721, 6.283, 9.779], [6.662, 8.128, 12.783], [6.15, 9.936, 8.322], [1.002, 10.329, 8.17], [6.18, 4.508, 12.092], [3.392, 6.002, 7.552], [3.493, 7.612, 7.828], [9.338, 8.335, 17.753], [0.441, 7.893, 5.875], [5.853, 1.203, 6.36], [0.282, 7.858, 7.517], [1.754, 5.787, 7.618], [6.083, 5.442, 6.817], [8.214, 6.901, 9.828], [5.276, 0.634, 10.748], [0.398, 6.431, 8.327], [9.341, 2.633, 6.299], [5.695, 7.301, 10.476], [3.628, 2.682, 10.222], [2.081, 8.043, 5.604], [0.166, 2.857, 7.201], [4.703, 9.292, 6.194], [2.981, 4.101, 9.791], [6.062, 10.117, 6.706], [10.09, 9.16, 5.294], [7.42, 4.333, 13.106], [6.029, 2.026, 8.821], [2.158, 5.065, 12.586], [9.2, 10.286, 6.07], [0.848, 9.398, 9.492], [1.454, 3.796, 9.329], [0.379, 9.433, 11.022], [9.614, 5.577, 7.732], [10.188, 0.362, 11.354], [4.486, 1.939, 11.366], [9.733, 2.382, 9.619], [6.267, 6.156, 8.26], [5.564, 10.383, 14.102], [4.55, 5.86, 6.351], [1.636, 9.131, 11.961], [10.116, 6.56, 5.364], [7.469, 5.895, 6.044], [5.995, 3.833, 6.821], [8.076, 2.392, 7.279], [6.332, 0.59, 9.514], [4.041, 8.106, 12.248], [9.087, 5.544, 6.155], [9.12, 1.427, 10.755], [3.85, 4.76, 8.522], [9.721, 8.359, 11.411], [1.919, 6.674, 12.971], [5.313, 5.791, 12.581], [9.466, 6.863, 10.836], [6.465, 2.39, 7.303], [8.858, 2.406, 12.018], [0.295, 6.517, 9.919], [4.724, 6.711, 17.718], [6.182, 4.135, 21.52], [7.869, 0.276, 21.063], [4.4, 0.028, 23.194], [7.892, 1.289, 24.773], [2.872, 2.548, 17.741], [0.981, 5.563, 21.013], [2.566, 2.841, 19.834], [6.138, 2.44, 25.202], [8.019, 1.55, 19.355], [6.17, 8.058, 19.94], [9.638, 3.875, 23.671], [0.926, 4.157, 19.586], [4.399, 5.277, 23.189], [9.645, -0.001, 25.148], [0.888, 0.033, 23.19], [4.394, 6.537, 24.77], [9.656, 4.125, 21.502], [6.196, 6.678, 21.426], [9.647, 7.69, 25.2], [7.895, 8.005, 23.387], [4.397, 8.004, 23.382], [9.678, 6.628, 21.285], [0.694, 4.303, 12.459], [4.393, 1.29, 24.773], [7.998, 0.327, 16.183], [4.452, 5.411, 21.061], [4.846, 5.524, 16.671], [6.196, 2.899, 19.777], [0.796, 9.414, 19.63], [0.889, 1.29, 24.772], [2.592, 9.4, 21.486], [0.889, 2.757, 23.381], [0.891, 6.54, 24.767], [2.82, 6.67, 20.869], [2.627, 10.05, 17.93], [9.701, 2.853, 19.843], [6.148, -0.001, 25.145], [4.392, 2.751, 23.378], [2.641, 5.248, 25.133], [9.645, 9.127, 23.674], [7.888, 5.283, 23.19], [2.64, 3.87, 23.668], [7.889, 2.756, 23.383], [0.883, 5.28, 23.187], [4.415, 9.052, 19.763], [2.692, 1.416, 21.311], [6.216, 9.39, 21.557], [9.749, 8.063, 19.814], [2.647, 4.186, 21.523], [2.642, 7.687, 25.199], [6.206, 2.281, 17.731], [4.347, 0.108, 21.11], [9.586, 1.409, 21.325], [6.142, 5.248, 25.146], [8.745, 5.548, 16.995], [6.142, 7.689, 25.204], [2.487, 8.234, 19.468], [6.148, 9.123, 23.676], [7.9, 0.032, 23.192], [0.9, 0.302, 21.087], [7.926, 5.506, 21.087], [6.14, 3.874, 23.673], [9.553, 3.713, 14.65], [9.64, 2.441, 25.2], [2.642, -0.002, 25.141], [7.894, 6.537, 24.774], [2.641, 2.439, 25.198], [0.875, 1.657, 19.586], [9.452, 9.349, 21.424], [0.894, 8.007, 23.376], [9.638, 5.249, 25.143], [2.645, 9.123, 23.674], [6.128, 1.412, 21.155], [2.985, 4.323, 13.711], [7.418, 9.674, 19.257], [4.405, 3.888, 19.667], [3.577, 1.286, 15.544], [7.102, 0.613, 17.724], [3.788, 0.811, 17.603], [7.929, 6.964, 19.448], [9.742, 2.887, 17.667], [4.321, 1.294, 19.402], [7.879, 4.098, 19.611], [1.161, 4.745, 16.408], [7.746, 9.522, 14.097], [3.287, 7.419, 17.781], [2.779, 9.088, 14.206], [5.044, 6.355, 19.293], [7.998, 7.276, 17.187], [7.953, 7.784, 15.436], [5.442, -0.172, 17.248], [9.96, 4.204, 16.483], [0.829, 6.913, 19.408], [3.362, 4.03, 15.938], [9.314, 4.071, 12.844], [3.554, 1.267, 12.535], [6.098, 7.694, 17.603], [3.829, 0.201, 14.08]]}, "run_times": ["melt and quench of 2 cells with the learned potential PET-MAD, 64 runs (170 atoms): 2,543 to 5,488 s each on 4 vCPUs (AMD EPYC, Intel Xeon).", "r²SCAN relaxation, 128 runs (170 atoms): 110 to 845 s each on 16 vCPUs (AMD EPYC, Intel Xeon).", "HSE06 single point, 4 runs (170 atoms): 463 to 545 s each on 16 vCPUs (AMD EPYC)."]}